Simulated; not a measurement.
{"formula": "Sc2MgAu2Zn2Al", "space_group": "P-4m2", "property": "plasma frequency and Fermi velocity", "method": {"name": "r²SCAN", "program": "The DFT code and BoltzTraP2 26.3.1", "known_error": "In our tests on 28 metals, its plasma frequencies missed the measured ones by 13% in the median and were mostly too high, most of all in the magnets Fe and FeSn, at 1.7 and 2.6 times the measured."}, "notes": ["BoltzTraP2 interpolated the bands from 144 irreducible k-points. The sums over the Fermi surface are at 300 K, without spin–orbit coupling. The plasma frequency is Drude's, unscreened. All electrons are taken to have one mean free path λ, which isn't calculated. Correlations that make electrons heavier are left out."], "values": {"plasma_frequency_eV": 4.82, "rms_fermi_velocity_1e5_m_per_s": 7.56, "resistivity_times_mean_free_path_1e-16_ohm_m2": 17.2, "lowest_plasma_frequency_eV": 4.45, "highest_plasma_frequency_eV": 5.0, "resistivity_times_mean_free_path_along_best_axis_1e-16_ohm_m2": 16.0, "resistivity_times_mean_free_path_along_worst_axis_1e-16_ohm_m2": 20.0}, "structure": {"cell": {"a": 4.594, "c": 6.553}, "sites": [["Sc", "1a", 0, 0, 0], ["Sc", "1c", 0.5, 0.5, 0.5], ["Mg", "1b", 0.5, 0.5, 0], ["Au", "2g", 0, 0.5, 0.2591], ["Zn", "2g", 0, 0.5, 0.746], ["Al", "1d", 0, 0, 0.5]], "relaxed_in": "r²SCAN", "starting_structure": "a calculated one from the Open Quantum Materials Database"}, "ground_state": {"method": "r²SCAN", "program": "dft", "energy_above_hull_meV_per_atom": 41, "magnetic_order": "none"}, "notes_on_the_results": {"notes": ["The plasma frequency is 5.00 eV in the ab plane and 4.45 along c, with a root mean square of 4.82. On their own k-mesh, these sums have 0.27 states per eV and atom at the Fermi level.", "The resistivity times λ is 16.0 × 10⁻¹⁶ Ω m² in the ab plane and 20.0 along c, with a harmonic mean of 17.2."]}, "run_times": {"this_property": ["r²SCAN single point with band energies, 2 runs (8 atoms, 288 k-points): 19 s (bands at 60 k-points) and 19 s (bands at 144 k-points) on 4 vCPUs (AMD EPYC).", "r²SCAN single point with band energies (8 atoms, 288 k-points, bands at 320 k-points): 19 s on 16 vCPUs (AMD EPYC).", "BoltzTraP2, band interpolation and Boltzmann transport, 2 runs (8 atoms): 9 s (4 bands, 60 irreducible k-points) and 9 s (5 bands, 144 irreducible k-points) on 4 vCPUs (AMD EPYC).", "Together these used 8.8 vCPU-minutes."]}}